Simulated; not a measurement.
{"formula": "Ba2Mg3Si4", "space_group": "C2/m", "property": "plasma frequency and Fermi velocity", "method": {"name": "r²SCAN", "program": "The DFT code and BoltzTraP2 26.3.1", "known_error": "In our tests on 28 metals, its plasma frequencies missed the measured ones by 13% in the median and were mostly too high, most of all in the magnets Fe and FeSn, at 1.7 and 2.6 times the measured."}, "notes": ["BoltzTraP2 interpolated the bands from 2783 irreducible k-points. The sums over the Fermi surface are at 300 K, without spin–orbit coupling. The plasma frequency is Drude's, unscreened. All electrons are taken to have one mean free path λ, which isn't calculated. Correlations that make electrons heavier are left out."], "caution": "Some of these results are doubtful; see the notes after them.", "structure": {"cell": {"a": 12.092, "b": 4.628, "c": 15.677, "beta": 94.85}, "sites": [["Ba", "4i", 0.0596, 0, 0.3654], ["Ba", "4i", 0.1585, 0, 0.0898], ["Mg", "4i", 0.1042, 0, 0.8448], ["Mg", "4i", 0.2192, 0, 0.5688], ["Mg", "4i", 0.3388, 0, 0.2948], ["Si", "4i", 0.2787, 0, 0.7455], ["Si", "4i", 0.401, 0, 0.4702], ["Si", "4i", 0.4407, 0, 0.0577], ["Si", "4i", 0.4754, 0, 0.7954]], "relaxed_in": "r²SCAN", "starting_structure": "a calculated one from the Materials Project"}, "values": {"plasma_frequency_eV": 1.44, "rms_fermi_velocity_1e5_m_per_s": 3.47, "resistivity_times_mean_free_path_1e-16_ohm_m2": 89.0, "lowest_plasma_frequency_eV": 1.29, "highest_plasma_frequency_eV": 1.58, "resistivity_times_mean_free_path_along_best_axis_1e-16_ohm_m2": 78.1, "resistivity_times_mean_free_path_along_worst_axis_1e-16_ohm_m2": 107}, "ground_state": {"method": "r²SCAN", "program": "dft", "energy_above_hull_meV_per_atom": 0, "magnetic_order": "none"}, "notes_on_the_results": {"notes": ["The plasma frequency is 1.58 eV along b, 1.43 at 14° from the normal to the bc plane and 1.29 at 14° from c, with a root mean square of 1.44.", "The resistivity times λ is 78.1 × 10⁻¹⁶ Ω m² along b, 86.3 at 7° from the normal to the bc plane and 107 at 7° from c, with a harmonic mean of 89.0.", "These figures aren't quite converged: between the two densest k-meshes that were used, the lowest, the middle and the highest plasma frequency differ by 0.03, 0.02 and 0.11 eV, and their root mean square by 4%.", "In this method it has few carriers, whose number rests on a slight overlap of the bands, so these figures are only rough."]}, "run_times": {"this_property": ["r²SCAN single point with band energies, 10 runs (18 atoms, 120 k-points): from 8 s (bands at 58 k-points) to 3.2 min (bands at 1,392 k-points) on 16 vCPUs (AMD EPYC), summing to 8.6 min.", "BoltzTraP2, band interpolation and Boltzmann transport, 5 runs (18 atoms, 7 bands): from 2 s (58 irreducible k-points) to 35 s (2,783 irreducible k-points) on 4 vCPUs (Intel Xeon), summing to 47 s.", "Together these used 2.4 vCPU-hours."]}}